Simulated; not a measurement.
{"formula": "BaSr2Au9", "space_group": "R-3m", "property": "orbital make-up of the electronic states", "method": {"name": "r²SCAN, with Löwdin's projections of the states", "program": "our DFT code", "known_error": "In our tests on 61 crystals, our DFT code and VASP agreed within 0.05 eV on a centre and 1 point on a share nine times in ten, but another choice of orbitals often changes a share by 10 to 60% of itself, and typically moves a centre by 0.1 eV, or by 0.3 for an early metal's d and 0.7 for a metal's p."}, "notes": ["Our DFT code projects the states on free atoms' orbitals, made orthogonal by Löwdin's method, and our own script averages over energy, so counts and shares are approximate.", "A shell's centre is the mean energy of the middle 80% of its filled states, over all its element's atoms, and its marks are the means around their 10% and 90% points. Its count includes its share of the bonds, so a formally empty shell has one too.", "Energies are from the Fermi level, and states are counted down to −12 eV, or −17 for Ba 5p. A shell may have gaps between its marks, so its centre is a mean and needn't be a level. Weight in a distant band can pull a mark far out, and the centre too.", "Densities of states are of both spins, and are converged to about 5%, except beside narrow peaks and in dips. Those at the Fermi level are averaged over about 0.1 eV, so beside a steep edge they take in its tail.", "The empty d shells of Ba and Sr are projected on for the shares, and not for the counts.", "The d shells of Ba and Sr are wide enough to take in part of the neighbours' states, so their weight at the Fermi level can be too high.", "These states are calculated without spin–orbit coupling, which would split Au 5d and Ba 5p."], "caution": "Some of these results are doubtful; see the notes after them.", "structure": {"cell": {"a": 5.775, "c": 28.039}, "sites": [["Ba", "3a", 0, 0, 0], ["Sr", "6c", 0, 0, 0.1426], ["Au", "3b", 0, 0, 0.5], ["Au", "6c", 0, 0, 0.3326], ["Au", "18h", 0.1657, 0.8343, 0.2489]], "relaxed_in": "r²SCAN", "starting_structure": "a calculated one from the Alexandria database"}, "values": {"filled_shells": {"Ba 5p": {"electrons_per_atom": 6.0, "centre_eV": -13.93, "lower_mark_eV": -14.0, "upper_mark_eV": -13.5}, "Au 5d": {"electrons_per_atom": 9.8, "centre_eV": -4.57, "lower_mark_eV": -6.1, "upper_mark_eV": -3.0}}, "states_at_the_fermi_level_per_eV_per_atom": 0.42, "mean_states_per_eV_per_atom_in_ranges_from_the_fermi_level": {"−1.5 to 0 eV": 0.31, "−0.3 to 0 eV": 0.37, "0 to 0.3 eV": 0.36, "0 to 1.5 eV": 0.45}, "shares_at_the_fermi_level_percent": {"Au 5d": 22, "Sr 4d": 21, "Ba 5d": 12, "the rest": 45}, "states_at_the_fermi_level_per_eV_per_atom_of_its_element": {"Ba 5d": 0.58, "Sr 4d": 0.53, "Au 5d": 0.12}}, "ground_state": {"method": "r²SCAN", "program": "our DFT code", "energy_above_hull_meV_per_atom": 59, "magnetic_order": "none"}, "notes_on_the_results": {"notes": ["Within 1.5 eV of the Fermi level the density of states, per eV and atom and averaged over about 0.1 eV, is highest (0.51) at +1.20 eV. Within 1.5 eV of the Fermi level it is lowest (0.20) at −1.15 eV.", "The rest of the states lies in shells that aren't named, such as most elements' outer s, or in no orbital, as between the atoms. At the Fermi level it is so large that the named shells are a poor description. Most metals' empty p shells aren't projected on, so their neighbours' counts and shares take in part of that weight."]}, "run_times": {"this_property": ["Our DFT code, r²SCAN single point with density of states, 2 runs (12 atoms, 7×7×7 k-mesh, 13×13×13 k-mesh for the density of states): 32 to 36 s each on 16 vCPUs (AMD EPYC).", "Of these, the runs added for the analysis of the shells (methods run: r²SCAN) used 9.6 vCPU-minutes.", "Of these, the runs added for the analysis of the Fermi level (methods run: r²SCAN) used 8.5 vCPU-minutes.", "A calculation may also rest on runs that weren't added for it."]}}